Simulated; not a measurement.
{"material": "amorphous SiO₂/largely crystalline HfO₂ with an oxide layer of 75% Lu and 25% Sc", "family": "dipole layers between amorphous silica and largely crystalline hafnia", "design": {"dopant": "Sc", "codopant": "Lu", "share": 75}, "added_cations_1e14_per_cm2": {"Lu": 5.44, "Sc": 1.81}, "method": "Learned potentials made this structure. NEP89 quenched the two films, and PET-MAD relaxed them, and then, with every mass set to 25 u, melted the middle of the stack at 5000 K, held it at 3200 K for 4.5 ps, cooled it to 1400 K in 9 ps and then to 100 K, and relaxed it. r²SCAN at 500 eV (PAW, Γ point, dipole correction) then relaxed it for up to 12 steps, towards 0.12 eV/Å. Atoms tagged 0 stayed where the potentials put them, and those tagged 2 moved as one body. The undoped stacks' and crystalline oxides' values were calculated beforehand in the DFT code, with the same PAW files. A threshold shift is the vacuum step of a blank, which is the same stack with a layer of HfO₂, less this stack's.", "check_against_measurements": "This method missed its check: for six elements, differences between mean shifts were 0.32 V off, where 0.25 was allowed and predicting no change gives 0.44. That supports a large change's direction, and not its size. The other quantities are unchecked. No measured shift was compared for Lu. Measured with Sc alone, in other stacks: −0.05 V for a whole film of its oxide, with fixed charge taken out (Adachi et al., ECS Transactions 11(4), 157, 2007).", "limits": "There is no silicon channel, gate metal or fixed charge, and the layer was put at the interface by hand. The potentials have no explicit long-range electrostatics. PET-MAD's energies favour large dipoles more than r²SCAN's do, so it probably exaggerates differences between layers. The slab's free faces can set its gap. The melt's height is fixed by an assumed volume for each oxide, which the added thickness mostly repeats.", "note": "This is one small glass. Its step scatters from glass to glass by 0.6 to 1.2 V, depending on the layer, so only the mean of many is a prediction. A state's shares are as the DFT code divides it among the atoms, and another division would give other shares.", "zero_of_the_shifts": "The blank only adds HfO₂ to HfO₂, which should shift nothing, yet its vacuum step lies 0.26 ± 0.05 V from that of the stack with no layer, for an unknown cause. So the zero of these shifts is unsure by about that much, and those from the blank were mostly more negative than the measured ones. This layer's mean shift is negative from the blank and positive from the stack with no layer, so the calculation doesn't show which way it moves a threshold.", "threshold_shift_of_all_cells_V": {"mean": -0.256, "standard_error": 0.078, "cells": 124, "mean_from_the_stack_with_no_layer": 0.012}, "r2SCAN": {"vacuum_step_hafnia_less_silica_eV": -1.346, "slab_gap_eV": 4.378, "highest_filled_state_shares": {"O": 0.94, "Si": 0.0, "Hf": 0.04, "Sc": 0.0, "Lu": 0.03}, "lowest_empty_state_shares": {"O": 0.41, "Si": 0.0, "Hf": 0.58, "Sc": 0.01, "Lu": 0.01}, "threshold_shift_V": -0.005, "largest_force_left_eV_per_angstrom": 0.114, "dopants": {"Lu": {"effective_coordination_number": 4.61, "oxygen_bond_angstrom": 2.18, "share_of_its_oxygens_on_Si": 0.43, "share_of_its_oxygens_on_Hf": 0.48}, "Sc": {"effective_coordination_number": 4.57, "oxygen_bond_angstrom": 2.06, "share_of_its_oxygens_on_Si": 0.67, "share_of_its_oxygens_on_Hf": 0.11}}, "Si_O_Si_bridges": 41, "oxygens_on_one_Si": 14, "O_O_bonds": 0}, "structure_from_the_learned_potentials": {"cell_angstrom": [10.5, 10.5, 29.0], "elements": "O O O O Si O O Si O Si O Si O O O O O Si Si O O Si Si Si O Si O O O Si O O O Si Si O O O Si O Si O O Si O Si O O Si O O O O O Si O O O O O O Si O Si Si O O O Si O O Si O O Hf O O O O O Hf O Hf Hf O O O Hf Hf O Hf Hf O O Hf Hf O O O O O O O O O Hf O O Hf Hf O O O O O O O Hf O O O Hf Hf Hf O Hf Hf O O O Hf O O O Hf O O O Hf O Hf O Hf O O Sc O Sc O O O O Lu Lu O O Lu Lu O O O Lu Lu O", "tags": "11101010110011101010101001111111010100000111000000000001100111001111000111221212221211212222211111112212122121221211212111211122221221122111212211111111111111111111", "positions_angstrom": [[10.195, 6.202, 16.479], [7.615, 7.864, 9.987], [2.676, 3.832, 11.74], [5.884, 2.443, 5.6], [9.878, 2.475, 10.844], [0.564, 1.267, 5.515], [6.688, 0.964, 12.424], [8.22, 1.629, 8.4], [9.012, 5.896, 9.081], [0.401, 7.195, 15.426], [4.979, 0.571, 7.365], [3.121, 4.092, 7.782], [9.728, 8.965, 12.226], [1.634, 6.406, 9.312], [8.859, 0.869, 17.825], [8.508, 2.124, 5.36], [0.396, 8.668, 9.933], [9.2, 8.319, 5.977], [1.587, 7.973, 9.048], [8.0, 7.351, 5.371], [5.598, 0.618, 10.066], [5.835, 0.018, 8.618], [0.2, 7.999, 11.392], [1.862, 1.843, 8.877], [3.276, 1.653, 5.731], [4.4, 7.914, 9.095], [8.568, 2.036, 9.949], [3.442, 4.483, 9.404], [10.064, 4.14, 10.728], [9.372, 2.625, 14.093], [5.834, 0.005, 14.738], [3.005, 8.7, 9.571], [7.012, 6.582, 7.648], [8.996, 5.428, 10.614], [3.934, 6.487, 6.27], [5.143, 7.876, 12.858], [9.583, 1.3, 7.597], [5.411, 6.386, 5.575], [4.66, 1.943, 6.55], [0.157, 7.94, 5.328], [6.974, 6.236, 6.047], [9.778, 7.439, 14.287], [3.161, 1.911, 9.823], [7.146, 0.55, 13.946], [1.915, 0.639, 7.785], [9.534, 1.0, 5.993], [1.792, 3.168, 7.914], [2.84, 7.321, 5.41], [8.152, 7.243, 8.608], [7.395, 0.229, 8.212], [2.162, 9.77, 5.524], [4.149, 7.168, 7.711], [7.429, 4.682, 5.728], [3.195, 5.057, 6.495], [1.643, 8.293, 5.907], [4.124, 0.503, 12.279], [4.754, 7.104, 10.419], [9.048, 9.944, 5.726], [7.467, 2.858, 7.642], [10.031, 6.484, 11.414], [7.575, 5.31, 11.296], [5.365, 1.243, 11.522], [4.41, 3.12, 7.639], [1.981, 0.748, 6.14], [3.639, 3.291, 10.587], [0.64, 1.857, 9.998], [5.528, 8.967, 8.69], [5.058, 2.834, 11.262], [7.337, 3.072, 6.034], [9.196, 7.953, 7.58], [1.437, 8.235, 7.504], [8.806, 8.451, 13.452], [2.994, 9.447, 14.127], [0.623, 0.404, 18.983], [2.2, 0.5, 23.244], [0.448, 6.898, 23.668], [3.709, 0.488, 19.295], [2.204, 9.746, 21.66], [7.423, 3.597, 19.937], [5.701, 9.754, 21.657], [9.2, 0.501, 23.242], [5.701, 7.227, 21.857], [5.659, 10.05, 19.533], [5.7, 0.503, 23.241], [5.821, 0.89, 17.934], [5.672, 3.421, 17.83], [5.7, 1.977, 21.851], [3.933, 1.777, 17.63], [7.452, 8.34, 22.14], [7.451, 4.458, 23.614], [5.7, 5.753, 23.245], [0.452, 3.086, 22.142], [3.952, 4.457, 23.617], [0.507, 3.32, 20.034], [4.114, 7.158, 18.454], [7.4, 2.11, 18.38], [7.951, 1.836, 14.482], [6.172, 5.595, 14.97], [4.152, 2.643, 15.729], [0.758, 5.682, 19.142], [0.451, 4.456, 23.614], [9.201, 7.222, 21.848], [3.907, 5.822, 19.992], [7.454, 6.9, 23.667], [3.996, 8.57, 20.053], [7.452, 3.09, 22.14], [2.201, 7.219, 21.854], [7.413, 8.707, 19.971], [3.95, 8.338, 22.144], [9.456, 4.538, 19.52], [7.451, 9.708, 23.615], [0.449, 9.706, 23.611], [9.091, 3.418, 17.916], [2.201, 1.969, 21.853], [3.179, 0.199, 16.502], [10.455, 2.15, 15.199], [3.949, 6.899, 23.672], [5.495, 4.556, 19.586], [9.202, 1.972, 21.853], [5.966, 6.077, 18.312], [4.009, 3.208, 19.954], [7.407, 7.591, 18.105], [3.95, 3.09, 22.142], [0.138, 7.385, 18.212], [5.63, 8.649, 18.104], [2.156, 9.745, 19.57], [2.2, 5.75, 23.246], [5.7, 4.505, 21.659], [3.95, 1.649, 23.668], [3.952, 9.707, 23.617], [2.323, 4.361, 19.356], [7.45, 1.651, 23.666], [9.198, 9.75, 21.657], [7.43, 0.784, 19.91], [2.641, 8.688, 15.919], [9.202, 4.499, 21.656], [0.451, 1.647, 23.672], [4.229, 7.511, 16.26], [9.19, 10.119, 19.469], [2.277, 8.197, 18.14], [9.2, 5.752, 23.24], [7.543, 7.46, 16.136], [0.452, 8.335, 22.139], [2.203, 4.498, 21.661], [9.033, 4.209, 14.191], [6.499, 7.01, 11.452], [2.181, 2.799, 17.955], [8.162, 5.826, 14.868], [1.676, 7.584, 11.95], [3.332, 5.295, 17.685], [0.377, 8.536, 20.005], [7.621, 7.368, 13.254], [1.559, 5.445, 11.096], [0.147, 2.004, 17.32], [9.748, 2.213, 12.452], [1.889, 6.963, 14.929], [3.507, 8.82, 12.116], [4.773, 4.634, 16.238], [0.603, 8.566, 16.33], [8.815, 6.33, 18.884], [8.174, 9.778, 14.071], [3.924, 0.867, 14.506], [5.847, 7.862, 14.858], [9.126, 8.739, 18.043]]}, "structure_after_r2SCAN": {"cell_angstrom": [10.5, 10.5, 29.0], "elements": "O O O O Si O O Si O Si O Si O O O O O Si Si O O Si Si Si O Si O O O Si O O O Si Si O O O Si O Si O O Si O Si O O Si O O O O O Si O O O O O O Si O Si Si O O O Si O O Si O O Hf O O O O O Hf O Hf Hf O O O Hf Hf O Hf Hf O O Hf Hf O O O O O O O O O Hf O O Hf Hf O O O O O O O Hf O O O Hf Hf Hf O Hf Hf O O O Hf O O O Hf O O O Hf O Hf O Hf O O Sc O Sc O O O O Lu Lu O O Lu Lu O O O Lu Lu O", "tags": "11101010110011101010101001111111010100000111000000000001100111001111000111221212221211212222211111112212122121221211212111211122221221122111212211111111111111111111", "positions_angstrom": [[10.44, 6.292, 16.288], [7.63, 7.893, 9.974], [2.739, 3.843, 11.762], [5.884, 2.443, 5.6], [9.898, 2.514, 10.795], [0.564, 1.267, 5.515], [6.825, 1.156, 12.356], [8.22, 1.629, 8.4], [9.004, 5.9, 9.087], [0.552, 7.284, 15.19], [4.979, 0.571, 7.365], [3.121, 4.092, 7.782], [9.825, 9.107, 12.098], [1.666, 6.412, 9.299], [9.063, 1.058, 17.55], [8.508, 2.124, 5.36], [0.442, 8.709, 9.86], [9.2, 8.319, 5.977], [1.633, 7.976, 9.032], [8.0, 7.351, 5.371], [5.666, 0.7, 10.032], [5.835, 0.018, 8.618], [0.268, 8.067, 11.324], [1.862, 1.843, 8.877], [3.276, 1.653, 5.731], [4.435, 7.864, 9.103], [8.574, 2.087, 9.928], [3.431, 4.499, 9.395], [10.125, 4.174, 10.703], [9.48, 2.738, 13.98], [5.95, 0.13, 14.614], [3.056, 8.687, 9.569], [7.012, 6.582, 7.648], [9.063, 5.469, 10.628], [3.934, 6.487, 6.27], [5.222, 8.139, 12.718], [9.583, 1.3, 7.597], [5.411, 6.386, 5.575], [4.66, 1.943, 6.55], [0.157, 7.94, 5.328], [6.974, 6.236, 6.047], [9.882, 7.525, 14.091], [3.163, 1.933, 9.828], [7.276, 0.707, 13.867], [1.915, 0.639, 7.785], [9.534, 1.0, 5.993], [1.792, 3.168, 7.914], [2.84, 7.321, 5.41], [8.152, 7.243, 8.608], [7.395, 0.229, 8.212], [2.162, 9.77, 5.524], [4.149, 7.168, 7.711], [7.429, 4.682, 5.728], [3.195, 5.057, 6.495], [1.643, 8.293, 5.907], [4.25, 0.662, 12.201], [4.798, 6.971, 10.358], [9.048, 9.944, 5.726], [7.467, 2.858, 7.642], [10.112, 6.547, 11.375], [7.68, 5.377, 11.391], [5.494, 1.386, 11.456], [4.41, 3.12, 7.639], [1.981, 0.748, 6.14], [3.662, 3.321, 10.566], [0.646, 1.848, 9.982], [5.529, 8.974, 8.764], [5.144, 2.956, 11.153], [7.337, 3.072, 6.034], [9.196, 7.953, 7.58], [1.437, 8.235, 7.504], [8.922, 8.618, 13.335], [2.955, 9.696, 13.932], [0.822, 0.593, 18.706], [2.388, 0.678, 22.924], [0.636, 7.077, 23.348], [3.916, 0.678, 19.064], [2.392, 9.925, 21.339], [7.604, 3.767, 19.628], [5.889, 9.932, 21.336], [9.388, 0.68, 22.922], [5.889, 7.405, 21.537], [5.86, 10.228, 19.224], [5.888, 0.682, 22.92], [5.998, 1.09, 17.657], [5.848, 3.625, 17.507], [5.888, 2.155, 21.53], [4.122, 2.01, 17.46], [7.64, 8.519, 21.82], [7.639, 4.637, 23.293], [5.888, 5.932, 22.925], [0.64, 3.265, 21.822], [4.14, 4.636, 23.296], [0.68, 3.487, 19.704], [4.306, 7.353, 18.157], [7.593, 2.289, 18.072], [8.059, 1.98, 14.471], [6.229, 5.796, 14.628], [4.285, 2.814, 15.503], [0.93, 5.875, 18.906], [0.639, 4.635, 23.293], [9.389, 7.4, 21.527], [4.092, 5.99, 19.687], [7.642, 7.079, 23.347], [4.197, 8.745, 19.731], [7.64, 3.269, 21.819], [2.389, 7.398, 21.534], [7.583, 8.878, 19.671], [4.138, 8.517, 21.824], [9.632, 4.719, 19.217], [7.639, 9.887, 23.295], [0.637, 9.884, 23.29], [9.256, 3.618, 17.611], [2.389, 2.148, 21.532], [3.304, 0.366, 16.356], [10.645, 2.277, 14.993], [4.137, 7.078, 23.352], [5.683, 4.734, 19.27], [9.39, 2.151, 21.532], [6.144, 6.273, 18.04], [4.2, 3.37, 19.596], [7.592, 7.758, 17.829], [4.138, 3.268, 21.821], [0.299, 7.556, 17.953], [5.838, 8.85, 17.762], [2.351, 9.937, 19.26], [2.388, 5.928, 22.925], [5.888, 4.683, 21.338], [4.138, 1.828, 23.348], [4.14, 9.886, 23.297], [2.495, 4.578, 19.057], [7.638, 1.829, 23.345], [9.386, 9.928, 21.337], [7.621, 0.961, 19.605], [2.726, 8.87, 15.704], [9.39, 4.678, 21.336], [0.639, 1.826, 23.351], [4.349, 7.734, 15.997], [9.38, 10.298, 19.167], [2.439, 8.371, 17.864], [9.388, 5.931, 22.919], [7.722, 7.547, 15.868], [0.64, 8.514, 21.819], [2.391, 4.677, 21.34], [9.156, 4.319, 14.016], [6.515, 7.051, 11.418], [2.36, 3.022, 17.675], [8.189, 5.962, 14.528], [1.747, 7.681, 11.884], [3.48, 5.509, 17.387], [0.562, 8.736, 19.702], [7.702, 7.593, 13.093], [1.66, 5.503, 11.116], [0.354, 2.213, 17.11], [9.777, 2.227, 12.387], [2.044, 7.103, 14.683], [3.528, 9.009, 12.016], [4.869, 4.821, 15.918], [0.709, 8.692, 16.06], [8.994, 6.522, 18.632], [8.319, 9.947, 13.982], [4.006, 1.044, 14.368], [5.999, 8.162, 14.699], [9.288, 8.926, 17.746]]}, "run_times": ["melt and quench of 2 cells with the learned potential PET-MAD, 64 runs (164 atoms): 2,024 to 5,140 s each on 4 vCPUs (AMD EPYC, Intel Xeon).", "r²SCAN relaxation, 128 runs (164 atoms): 130 to 1,020 s each on 16 vCPUs (AMD EPYC, Intel Xeon).", "HSE06 single point, 4 runs (164 atoms): 425 to 596 s each on 16 vCPUs (AMD EPYC)."]}